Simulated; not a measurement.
{"formula": "KNaLi2(SO4)2", "space_group": "P2_12_12_1", "property": "electric field gradients and quadrupole couplings", "method": {"name": "r²SCAN", "program": "dft", "known_error": "In our tests on 74 crystals, 83 quadrupole couplings of various elements lay typically 10% from the measured ones, and within 25% four times in five, though small ones can be far off."}, "notes": ["The gradients are for atoms at rest. Vzz is the tensor's principal value of largest size. A coupling is the size of eQVzz/h, for the isotope's tabulated quadrupole moment Q (Stone, IAEA, INDC(NDS)-0833, 2021). A site's number counts its element's sites in the structure's order.", "The remaining notes are on the crystal's structure and ground state.", "The gap in r²SCAN is typically 20 to 30% too narrow, by our tests."], "caution": "Some of these results are doubtful; see the notes after them.", "structure": {"cell": {"a": 4.918, "b": 7.747, "c": 18.937}, "sites": [["K", "4a", 0.0014, 0.0539, 0.072], ["Na", "4a", 0.0169, 0.2524, 0.2746], ["Li", "4a", 0.0068, 0.7457, 0.9097], ["Li", "4a", 0.0363, 0.1014, 0.8604], ["S", "4a", 0.0091, 0.549, 0.0589], ["S", "4a", 0.0342, 0.9675, 0.7077], ["O", "4a", 0.0189, 0.0702, 0.5183], ["O", "4a", 0.1078, 0.2004, 0.4042], ["O", "4a", 0.1335, 0.8091, 0.6718], ["O", "4a", 0.1317, 0.8897, 0.419], ["O", "4a", 0.1323, 0.1209, 0.6682], ["O", "4a", 0.1523, 0.9731, 0.7795], ["O", "4a", 0.1955, 0.4628, 0.5763], ["O", "4a", 0.2336, 0.532, 0.2896]], "relaxed_in": "r²SCAN", "starting_structure": "a calculated one from the Materials Project"}, "values": {"sites": {"K": {"Vzz_1e21_V_per_m2": 1.21, "asymmetry": 0.89, "isotope": "39K", "quadrupole_coupling_size_MHz": 1.76, "highest_NQR_line_MHz": 0.992}, "Na": {"Vzz_1e21_V_per_m2": 0.79, "asymmetry": 0.98, "isotope": "23Na", "quadrupole_coupling_size_MHz": 1.99, "highest_NQR_line_MHz": 1.14}, "Li1": {"Vzz_1e21_V_per_m2": -0.047, "asymmetry": 0.75, "isotope": "7Li", "quadrupole_coupling_size_MHz": 0.045, "highest_NQR_line_MHz": 0.025}, "Li2": {"Vzz_1e21_V_per_m2": 0.071, "asymmetry": 0.51, "isotope": "7Li", "quadrupole_coupling_size_MHz": 0.068, "highest_NQR_line_MHz": 0.036}, "S1": {"Vzz_1e21_V_per_m2": -0.68, "asymmetry": 0.88, "isotope": "33S", "quadrupole_coupling_size_MHz": 1.14, "highest_NQR_line_MHz": 0.638}, "S2": {"Vzz_1e21_V_per_m2": 0.41, "asymmetry": 0.77, "isotope": "33S", "quadrupole_coupling_size_MHz": 0.693, "highest_NQR_line_MHz": 0.38}, "O1": {"Vzz_1e21_V_per_m2": 13.4, "asymmetry": 0.05, "isotope": "17O", "quadrupole_coupling_size_MHz": 8.31, "highest_NQR_line_MHz": 2.49}, "O2": {"Vzz_1e21_V_per_m2": 13.6, "asymmetry": 0.07, "isotope": "17O", "quadrupole_coupling_size_MHz": 8.42, "highest_NQR_line_MHz": 2.52}, "O3": {"Vzz_1e21_V_per_m2": 13.5, "asymmetry": 0.05, "isotope": "17O", "quadrupole_coupling_size_MHz": 8.37, "highest_NQR_line_MHz": 2.51}, "O4": {"Vzz_1e21_V_per_m2": 13.6, "asymmetry": 0.05, "isotope": "17O", "quadrupole_coupling_size_MHz": 8.43, "highest_NQR_line_MHz": 2.53}, "O5": {"Vzz_1e21_V_per_m2": 13.5, "asymmetry": 0.04, "isotope": "17O", "quadrupole_coupling_size_MHz": 8.37, "highest_NQR_line_MHz": 2.51}, "O6": {"Vzz_1e21_V_per_m2": 13.4, "asymmetry": 0.04, "isotope": "17O", "quadrupole_coupling_size_MHz": 8.32, "highest_NQR_line_MHz": 2.49}, "O7": {"Vzz_1e21_V_per_m2": 13.7, "asymmetry": 0.06, "isotope": "17O", "quadrupole_coupling_size_MHz": 8.5, "highest_NQR_line_MHz": 2.55}, "O8": {"Vzz_1e21_V_per_m2": 13.2, "asymmetry": 0.02, "isotope": "17O", "quadrupole_coupling_size_MHz": 8.19, "highest_NQR_line_MHz": 2.46}}}, "ground_state": {"method": "r²SCAN", "program": "dft", "energy_above_hull_meV_per_atom": 0, "magnetic_order": "none"}, "notes_on_the_results": {"notes": ["Where the asymmetry is near 1, Vzz's sign and axis say little."]}, "run_times": {"this_property": ["r²SCAN single point with electric field gradients (56 atoms, 56 k-points): 34 s on 16 vCPUs (AMD EPYC)."]}}